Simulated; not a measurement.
{"step": "H in the O vacancy + H on a nearby anion → the vacancy + H₂, in a cell of charge +2", "site": "a vacancy of O", "place": "1.4 Å into the amorphous Al₂O₃ from interface 2, amorphous InGaZnO₄ over amorphous Al₂O₃", "stack": "amorphous Al₂O₃ on amorphous InGaZnO₄", "series": ["the reactions of one O vacancy (at O194, a vacancy of O) in a stack of amorphous Al₂O₃ on amorphous InGaZnO₄, by the reagent", "the step H in the O vacancy + H on a nearby anion → the vacancy + H₂, in a cell of charge +2, at the O vacancy of amorphous Al₂O₃ in a stack of amorphous Al₂O₃ on amorphous InGaZnO₄, by its depth at interface 2, amorphous InGaZnO₄ over amorphous Al₂O₃", "H in the O vacancy + H on a nearby anion → the vacancy + H₂, in a cell of charge +2, at the vacancy that O194 leaves in a stack of amorphous Al₂O₃ on amorphous InGa₃Zn₂O₈, and in stacks made from the same glass, by the channel's share of In among In and Ga"], "model": "The clean cell has 270 atoms and is 11.0 × 11.0 Å in the plane. It repeats 14 Å of amorphous InGaZnO₄ and 11 Å of amorphous Al₂O₃, with no vacuum. The periodic stack has 14 Å of amorphous InGaZnO₄ and 11 Å of amorphous Al₂O₃, with two abrupt interfaces and no hydrogen. Both glasses were melted and quenched together, with walls to keep their cations from mixing, on the learned potential NEP89, and then annealed on the learned potential PET-MAD, while a restraint kept the layers from polarising along the normal. This one was chosen from 8 that r²SCAN relaxed, by their energies, gaps, built-in fields and odd coordinations. r²SCAN aged it by keeping whichever of 630 local disturbances lowered it, and relaxed its atoms and its period at a fixed area. The disorder of so small a cell leaves a built-in field of about 0.4 V/nm in the amorphous InGaZnO₄, in r²SCAN. It is one model of many possible local structures.", "method": "Plane-wave PAW DFT in our DFT code, with waves that fade out about a cutoff of 510 eV and end at 561, the one k-point (¼, ¼, ¼) and 0.01 eV of Gaussian smearing. A model of springs sketched routes for this step, with its possible partners and the sides from which they meet. A learned potential followed those, and proposed 4 routes. The meta-GGA r²SCAN took a single point at each one's top, and relaxed the ends of each, with all atoms free in a fixed lattice. It ran a climbing-image nudged elastic band of five inner images on 2 of them, and the one with about the lowest top is given, with a preference for the named bonds and for low ends. The screened hybrid HSE06 then relaxed that route's ends and band again. The values in the double range-separated hybrid HISS are single points on HSE06's structures. A charge's periodic images are removed by this study's own solution of Komsa and Pasquarello's model for layered dielectrics. A band edge is the bulk's in the same functional, lined up by the potential in its layer. Every functional's start, top and end were solved with a search for lower electronic states. This is one step at one site of one model, and another mechanism can be lower. The energies have no vibrations, tunnelling or temperature.", "known_errors": "Against 10 measured activation energies of H₂'s reaction with dangling bonds and of the H's loss, with zero-point terms, HSE06 was 0.35 eV off on average (16% of their size). That missed our marks, but beat predicting no change between like cases. The others' mean misses were: HISS 0.36 eV (17%), r²SCAN 0.39 eV (18%). At the Si and Ge of a channel, its barriers counted from H₂ in the gas were on average 0.33 eV too low (21%), and its energies to free an H atom 0.48 eV too high (18%). Some of the measured barriers count from H₂ dissolved in the oxide, which could move that first error by 0.1 eV (6%) either way. Those are all in Si, SiGe, SiC or SiO₂, and no other material's, passivant's or step's energy was checked. In 162 cases drawn at random, a wider search from another seed found a top over 0.1 eV lower in r²SCAN for 11, by up to 1.05 eV (65% of its barrier). In 124 cases, VASP's r²SCAN barrier on the same structures differed by 0.01 eV on average (0.9%).", "notes": ["The two paths differ in whether Zn46–O231, Zn46–O92, Zn46–O136, O73–Al181 and O89–Al143 change, so some of the functionals' spread may come from that.", "HSE06's start and end relaxed to another structure than r²SCAN's, with an atom over 0.7 Å away, so their reaction energies and the barriers from there can't be compared."], "conventions": "The reaction energy is the end's less the start's. Each is this route's own local minimum, with the reactants or the products side by side, and their lowest form can lie well under it. Atoms keep their numbers in the clean stack, but for added ones and the site's own H, which follow those, and z runs across the layers. Each near atom is given in one periodic image, so a bond may cross the cell's edge. An IAO charge is an atom's charge in our DFT code's intrinsic atomic orbitals. This thin cell's gap is wider than the bulk's, so it can hold a carrier on atoms that it would leave in a thick layer.", "bonds_in_HSE06": {"broken": ["Ga9–O89", "Ga9–O97", "Zn46–O231", "Al160–H271", "Al161–O255", "Al181–H271", "Al187–O249", "O222–H272"], "formed": ["Ga9–O96", "O97–Al187", "Al160–O255", "Al165–O222", "H271–H272"]}, "barrier_eV": {"HSE06": 1.41, "HISS": 1.48, "r²SCAN": 1.29}, "reverse_barrier_eV": {"HSE06": 0.52, "HISS": 0.5, "r²SCAN": 0.84}, "reaction_energy_eV": {"HSE06": 0.89, "HISS": 0.98, "r²SCAN": 0.45}, "agreement_of_the_functionals": "The hybrids' path and the others' join different structures, so their values can't be compared.", "paths": {"HSE06": {"distance_along_it_angstrom": [0.0, 0.89, 1.72, 2.63, 3.88, 4.96, 6.05], "uncorrected_energy_eV": [0.0, 0.34, 1.15, 1.42, 0.97, 0.93, 0.88], "lengths_angstrom": {"Ga9–O89": [2.01, 2.07, 2.12, 2.22, 2.54, 2.73, 2.73], "Ga9–O96": [2.84, 2.85, 2.85, 2.84, 2.8, 2.81, 2.07], "Ga9–O97": [2.02, 2.02, 1.99, 1.96, 1.95, 1.97, 2.72], "Zn46–O231": [2.19, 2.21, 2.18, 2.18, 2.2, 3.11, 3.24], "O97–Al187": [2.95, 2.88, 2.75, 2.67, 2.59, 2.39, 1.84], "Al160–O255": [3.14, 3.18, 3.09, 2.62, 1.93, 1.9, 1.9], "Al160–H271": [1.75, 1.66, 1.69, 2.1, 2.86, 2.96, 2.92], "Al161–O255": [1.95, 1.98, 2.02, 2.15, 2.7, 2.78, 2.81], "Al165–O222": [2.75, 2.79, 2.63, 2.47, 2.2, 2.04, 2.0], "Al177–H271": [2.97, 2.93, 2.84, 3.06, 3.06, 3.16, 3.28], "Al181–H271": [1.76, 2.17, 2.71, 2.59, 2.36, 2.3, 2.33], "Al187–O249": [1.86, 1.85, 1.87, 1.89, 1.92, 2.0, 2.64], "O222–H272": [0.97, 0.96, 1.21, 1.94, 2.48, 2.6, 2.62], "H271–H272": [2.56, 1.87, 1.03, 0.76, 0.76, 0.76, 0.76]}}, "r²SCAN": {"distance_along_it_angstrom": [0.0, 1.12, 2.47, 3.44, 4.47, 5.52, 6.47], "uncorrected_energy_eV": [0.0, 0.02, 0.78, 1.3, 0.83, 0.54, 0.48], "lengths_angstrom": {"Ga9–O89": [1.98, 2.06, 2.11, 2.28, 2.59, 2.83, 2.81], "Ga9–O96": [2.83, 2.84, 2.81, 2.81, 2.77, 2.77, 2.09], "Ga9–O97": [1.98, 2.02, 2.0, 1.96, 1.96, 2.04, 2.71], "Zn46–O92": [2.22, 2.93, 2.35, 2.48, 2.6, 2.85, 2.89], "Zn46–O136": [2.52, 2.36, 2.4, 2.32, 2.25, 2.15, 2.14], "O73–Al181": [2.79, 2.08, 1.91, 1.9, 1.88, 1.87, 1.85], "O89–Al143": [2.33, 2.19, 2.03, 2.04, 1.97, 1.96, 1.97], "O97–Al187": [2.93, 2.92, 2.69, 2.6, 2.52, 2.12, 1.83], "Al160–O255": [3.14, 3.12, 3.13, 2.75, 1.96, 1.89, 1.88], "Al160–H271": [1.76, 1.73, 1.63, 1.97, 2.63, 2.96, 2.95], "Al161–O255": [1.94, 1.99, 2.03, 2.15, 2.64, 2.82, 2.85], "Al165–O222": [2.73, 2.72, 2.63, 2.39, 2.17, 2.0, 1.98], "Al177–H271": [3.03, 2.94, 2.85, 2.99, 3.06, 3.13, 3.28], "Al181–H271": [1.74, 1.8, 2.61, 2.63, 2.46, 2.32, 2.35], "Al187–O249": [1.88, 1.87, 1.89, 1.92, 1.95, 2.19, 2.67], "O222–H272": [0.97, 0.97, 1.03, 1.82, 2.1, 2.58, 2.62], "H271–H272": [2.67, 2.47, 1.28, 0.78, 0.75, 0.76, 0.76]}}}, "hydrogen's_vibrations_in_r²SCAN": {"moving_atoms_with_all_others_held": ["H271", "H272"], "harmonic_modes_per_cm": {"start": [639, 753, 961, 1272, 1458, 3565], "top": [286, 508, 602, 872, 1031, 3820], "end": [353, 405, 499, 581, 696, 4153]}, "note": "The top's unstable mode needs atoms that are held here, so it isn't among these, and the top's zero-point term keeps a mode too many.", "zero_point_energy_to_add_eV": {"barrier": {"H": -0.095, "D": -0.067}, "reverse_barrier": {"H": 0.027, "D": 0.019}, "reaction_energy": {"H": -0.122, "D": -0.086}}}, "rates": {"about": "Estimates as (kT/h) exp(−barrier/kT), with any zero-point term above, and with no entropy or tunnelling. They are for atoms that already lie as at that end, so the supply of a reactant isn't in them. A barrier under 0.15 eV has none, nor has a path with no top between its ends, or an end that is held or that lies over a dip. The isotope ratio is from the harmonic partition functions of the modes above. An error of 0.1 eV is a factor of 18 at 125 °C, and of 6 at 400 °C.", "forward at 125 °C": {"log10_per_second": {"HSE06": -3.7, "HISS": -4.6, "r²SCAN": -2.2}, "rate_over_that_with_D_for_every_moving_H": 1.7}, "forward at 400 °C": {"log10_per_second": {"HSE06": 3.3, "HISS": 2.8, "r²SCAN": 4.2}, "rate_over_that_with_D_for_every_moving_H": 1.2}, "reverse at 125 °C": {"log10_per_second": {"HSE06": 6.0, "HISS": 6.2, "r²SCAN": 1.9}, "rate_over_that_with_D_for_every_moving_H": 0.9}, "reverse at 400 °C": {"log10_per_second": {"HSE06": 9.1, "HISS": 9.2, "r²SCAN": 6.7}, "rate_over_that_with_D_for_every_moving_H": 1.0}}, "electrons_in_HSE06": {"gap of amorphous InGaZnO₄, eV": 2.62, "start": {"iao_charges": {"H271": -0.24, "H272": 0.39, "Al177": 1.32, "Al181": 1.22, "Al160": 1.27, "O222": -0.77}}, "top": {"iao_charges": {"H271": 0.03, "H272": 0.08, "Al177": 1.29, "Al181": 1.31, "Al160": 1.37, "O222": -0.93}, "localised orbitals over the valence edge of amorphous InGaZnO₄": [{"eV": -0.08, "spin": "both", "filling": 1.0, "largest_shares": {"O222": 0.42, "O212": 0.13, "O207": 0.11, "O214": 0.07}}]}, "end": {"iao_charges": {"H271": 0.11, "H272": -0.01, "Al177": 1.31, "Al181": 1.29, "Al160": 1.36, "O222": -0.9}, "localised orbitals over the valence edge of amorphous InGaZnO₄": [{"eV": -0.3, "spin": "both", "filling": 1.0, "largest_shares": {"O222": 0.29, "O212": 0.27, "O214": 0.06}}]}}, "ends_in_HSE06": {"start": [{"atom": "H271", "bonds_angstrom": {"Al160": 1.746, "Al181": 1.764}, "bond_angles_degrees": [99.7]}, {"atom": "H272", "bonds_angstrom": {"O222": 0.966}}, {"atom": "Al177", "bonds_angstrom": {"O222": 1.742, "O267": 1.748, "O197": 1.867, "O214": 1.9, "O207": 1.956}}, {"atom": "Al181", "bonds_angstrom": {"O135": 1.722, "H271": 1.764, "O114": 1.768, "O208": 1.784, "O73": 2.195}}, {"atom": "Al160", "bonds_angstrom": {"O73": 1.693, "H271": 1.746, "O89": 1.75, "O244": 1.766}, "bond_angles_degrees": [89.3, 100.5, 109.5, 113.8, 118.1, 122.4]}, {"atom": "O222", "bonds_angstrom": {"H272": 0.966, "Al177": 1.742, "Al162": 1.857}, "bond_angles_degrees": [110.9, 117.1, 121.6]}], "end": [{"atom": "H271", "bonds_angstrom": {"H272": 0.758}}, {"atom": "H272", "bonds_angstrom": {"H271": 0.758}}, {"atom": "Al177", "bonds_angstrom": {"O222": 1.751, "O267": 1.796, "O214": 1.927, "O197": 1.943, "O207": 2.003}}, {"atom": "Al181", "bonds_angstrom": {"O135": 1.711, "O114": 1.755, "O208": 1.778, "O73": 1.852}, "bond_angles_degrees": [83.2, 96.7, 98.1, 109.6, 112.4, 150.6]}, {"atom": "Al160", "bonds_angstrom": {"O73": 1.731, "O89": 1.756, "O244": 1.766, "O255": 1.896}, "bond_angles_degrees": [98.8, 104.7, 106.1, 108.4, 118.6, 121.0]}, {"atom": "O222", "bonds_angstrom": {"Al177": 1.751, "Al162": 1.847, "Al165": 2.004}, "bond_angles_degrees": [91.1, 99.8, 160.1]}]}, "near_atoms_in_HSE06_angstrom": {"start": {"H272": [1.4, -0.67, -0.27], "H271": [-0.69, 0.68, 0.33], "O222": [1.64, -0.16, -1.06], "Al160": [-1.69, -0.66, -0.18], "Al177": [1.9, 1.55, -0.84], "O244": [-1.18, -1.58, -1.59], "O214": [2.1, 1.26, 1.03], "O73": [-3.03, 0.38, -0.21], "O89": [-1.62, -1.67, 1.25], "O97": [1.05, -2.42, 0.12], "Al165": [0.35, -2.54, -1.55], "O93": [0.72, -1.03, 2.64], "Al181": [-1.9, 1.65, 1.18], "O267": [0.75, 2.85, -1.0], "Ga9": [0.05, -2.63, 1.85], "O114": [-0.81, 2.75, 2.04], "Al162": [2.77, -0.85, -2.36], "Al170": [2.85, -2.53, 0.32], "O212": [1.25, -1.9, -2.86], "O135": [-2.7, 0.76, 2.42], "O207": [2.59, 1.45, -2.67], "O69": [3.77, -1.35, 1.23], "Al161": [-2.21, -1.68, -3.12], "O269": [3.27, -2.37, -1.37], "O197": [3.42, 2.62, -0.66], "O208": [-2.99, 2.82, 0.4], "Al148": [3.77, 2.06, 1.14], "Al166": [-4.18, 1.67, -0.29], "O255": [-3.91, -1.64, -2.17], "Al152": [2.32, 4.16, -1.09], "O123": [4.41, -0.01, -2.0], "O249": [-1.32, 4.69, -0.78], "O96": [-2.54, -3.16, 2.91], "Al187": [-0.02, -5.16, -0.11], "Al191": [-4.15, -2.91, -0.95], "Al142": [4.37, 1.87, -2.21], "Zn46": [-1.46, 3.75, 3.57], "O231": [-1.98, 3.08, 5.59]}, "top, those over 0.1 Å from the start": {"H272": [0.0, 0.0, 0.0], "H271": [-0.33, -0.02, 0.69], "O222": [1.55, -0.26, -1.14], "Al160": [-1.98, -0.84, -0.31], "Al177": [1.87, 1.4, -0.89], "O73": [-2.65, 0.73, -0.15], "O89": [-1.83, -1.73, 1.16], "O97": [1.02, -2.62, 0.17], "Al165": [0.42, -2.42, -1.51], "O93": [0.56, -1.07, 2.63], "Al181": [-2.1, 1.77, 1.3], "O212": [1.27, -2.0, -2.94], "O135": [-2.8, 0.74, 2.46], "O207": [2.61, 1.54, -2.72], "Al161": [-2.14, -1.65, -3.2], "O208": [-3.15, 2.99, 0.57], "Al166": [-4.17, 1.78, -0.26], "O255": [-3.89, -1.51, -1.96]}, "end, those over 0.1 Å from the start": {"H272": [-0.38, 0.49, 0.64], "H271": [-0.44, 0.06, 1.26], "O222": [1.43, -0.36, -1.05], "Al160": [-2.51, -0.93, -0.54], "Al177": [1.74, 1.35, -0.83], "O244": [-1.26, -1.48, -1.67], "O214": [2.0, 1.19, 1.07], "O73": [-2.74, 0.75, -0.21], "O89": [-2.24, -1.7, 1.01], "O97": [1.11, -2.79, 0.06], "Al165": [0.44, -2.06, -1.45], "O93": [0.44, -1.24, 2.75], "Al181": [-2.05, 1.74, 1.19], "Ga9": [-0.24, -2.92, 2.42], "O114": [-0.81, 2.78, 1.87], "Al162": [2.68, -0.75, -2.35], "O212": [1.26, -1.87, -2.96], "O135": [-2.79, 0.84, 2.45], "O207": [2.5, 1.36, -2.68], "O69": [3.66, -1.27, 1.25], "Al161": [-1.89, -1.75, -3.33], "O197": [3.3, 2.49, -0.66], "O208": [-3.12, 3.01, 0.55], "Al148": [3.7, 1.99, 1.11], "Al166": [-4.2, 1.86, -0.28], "O255": [-4.04, -1.44, -1.55], "Al152": [2.2, 4.07, -1.05], "O249": [-1.43, 4.79, -0.94], "O96": [-2.22, -3.11, 2.99], "Al187": [0.38, -4.47, -0.11], "Al191": [-4.33, -3.05, -0.8], "Zn46": [-1.42, 4.14, 3.07], "O231": [-2.25, 3.07, 6.02]}}, "other_routes_in_r²SCAN": ["Its top lies 0.11 eV over the given one's."], "run_times": ["r²SCAN relaxation in our DFT code (270 atoms): 71 s on 16 vCPUs (AMD EPYC).", "r²SCAN single point with a search for lower states in our DFT code, 4 runs (270 to 271 atoms): 135 to 313 s each on 16 vCPUs (AMD EPYC, Intel Xeon).", "sketches of the reaction's routes from a model of springs: 6 s on 2 vCPUs (AMD EPYC).", "searches for saddles and their ends with a learned potential, and not DFT (271 atoms): 113 s on one shared H100.", "r²SCAN single point in our DFT code, 4 runs (271 atoms): 45 to 69 s each on 16 vCPUs (AMD EPYC, Intel Xeon).", "r²SCAN relaxation of a reaction's end in our DFT code, 8 runs (271 atoms): 110 to 331 s each on 16 vCPUs (AMD EPYC, Intel Xeon).", "r²SCAN elastic band in our DFT code, 2 runs (271 atoms): 2,348 to 3,110 s each on 16 vCPUs (Intel Xeon).", "HSE06 relaxation in our DFT code (270 atoms): 19 s on one H200.", "HSE06 single point with a search for lower states in our DFT code, 4 runs (270 to 271 atoms): 35 to 40 s each on one H200.", "HSE06 relaxation of a reaction's end in our DFT code, 2 runs (271 atoms): 17 to 34 s each on one H200.", "HSE06 elastic band in our DFT code (271 atoms): 111 s on one H200.", "HISS single point with a search for lower states in our DFT code, 3 runs (271 atoms): 49 to 52 s each on one H200.", "HISS single point with a search for lower states in our DFT code (270 atoms): 63 s on one H100.", "r²SCAN displacements of hydrogen in our DFT code, 3 runs (271 atoms): 271 to 432 s each on 16 vCPUs (AMD EPYC, Intel Xeon)."]}